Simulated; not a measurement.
{"formula": "W2FeB2", "space_group": "P4/mbm", "property": "relaxed structure and formation energy", "method": {"name": "r²SCAN", "program": "our DFT code", "known_error": "On magnetic metals in our tests, it missed measured formation enthalpies by 0.08 eV per atom and volumes by 2% on average."}, "notes": ["A learned potential took the relaxation's first steps, and DFT finished it. No distortion of lower symmetry was looked for, except any that an order of spins or orbitals brings, so the crystal may be unstable against one.", "The values with spin–orbit coupling rest on a further run, with no atom moved and the spins started along c. All the others leave it out. In our tests on six compounds, our DFT code and VASP differed by 0.01 eV per atom on average in the coupling's effect on the formation energy.", "The hull is built from a list of measured and predicted phases of these elements, in the same method. Most of those were relaxed by a learned potential and then loosely by DFT, which in a few left the potential's cell as it was.", "In our tests the cohesive energies of 22 transition metals missed by 0.4 eV per atom on average, and a compound carries its elements' errors in proportion.", "The states at the Fermi level are averaged over about 0.1 eV.", "The formation energy is relative to bcc W, ferromagnetic bcc Fe and α-rhombohedral B.", "r²SCAN puts the magnetic metals Cr, Fe and Co too low in energy beside many of their compounds, so one that has been made can seem unstable, most of all where that element is among its competing phases. In our tests, the formation energies of CoSb, Co₂P, Zr₂Co, HfCo₂, FeGe, FeSi and Cr₃Si lay about 0.1 to 0.2 eV per atom above measured ones, but those of Pt's alloys with Cr or Fe (CrPt₃, FePt, FePt₃ and Fe₃Pt) lay about as far below.", "r²SCAN can give a metal moments that are too large, or that the real one lacks, and can choose the wrong order."], "values": {"formation_energy_eV_per_atom": -0.378, "energy_above_hull_meV_per_atom": 0, "cohesive_energy_eV_per_atom": 6.97, "band_gap_eV": 0.0, "states_at_fermi_level_per_eV_per_atom": 0.35, "unenhanced_sommerfeld_coefficient_mJ_per_K2_per_mol_of_atoms": 0.83, "density_g_per_cm3": 14.06, "volume_Å3_per_atom": 10.52, "magnetic_order": "antiferromagnetic", "kind_of_order_is_decided_in_this_method": true, "net_moment_μB_per_formula_unit": 0.0, "formation_energy_with_spin_orbit_eV_per_atom": -0.36, "band_gap_with_spin_orbit_eV": 0.0, "states_at_fermi_level_with_spin_orbit_per_eV_per_atom": 0.35, "dimensions_of_bonding": 3, "is_polar": false, "nearest_neighbours_Å": {"B–B": 1.83, "W–B": 2.33, "Fe–B": 2.34}, "neighbours": {"W": "6 B at 2.33 Å, 4 Fe at 2.65 Å and 7 W (1 at 2.91, 4 at 3.01 and 2 at 3.14 Å)", "Fe": "4 B at 2.34 Å and 8 W at 2.65 Å", "B": "1 B at 1.83 Å, 6 W at 2.33 Å and 2 Fe at 2.34 Å"}, "shortest_distances_of_other_pairs_Å": {"Fe–Fe": 3.14}, "lowest_mixture_of_other_formulas": [{"formula": "W3FeB3", "space_group": "Cmcm", "share_of_atoms": 0.7, "formation_energy_eV_per_atom": -0.374, "structure_is_by_analogy": true}, {"formula": "WFeB", "space_group": "Pnma", "share_of_atoms": 0.3, "formation_energy_eV_per_atom": -0.301, "structure_is_from": "the Materials Project"}], "energy_above_that_mixture_meV_per_atom": -26}, "structure": {"cell": {"a": 5.787, "c": 3.141}, "sites": [["W", "4g", 0.178, 0.678, 0], ["Fe", "2b", 0, 0, 0.5], ["B", "4h", 0.3883, 0.8883, 0.5]], "relaxed_in": "r²SCAN", "before_relaxation": {"source": "a calculated one from the Materials Project", "space_group": "P4/mbm", "cell": {"a": 5.691, "c": 3.234}, "sites": [["W", "4g", 0.1779, 0.6779, 0], ["Fe", "2b", 0, 0, 0.5], ["B", "4h", 0.3842, 0.8842, 0.5]]}}, "notes_on_the_results": {"notes": ["Another structure of this formula, one from the Materials Project in space group Immm, lies 16 meV per atom above the crystal.", "The relaxed crystal is itself among the listed phases, one from the Materials Project, and the Materials Project or the COD lists a sample in its space group."]}, "run_times": {"relaxation_and_ground_state": ["Our DFT code, r²SCAN single point, 13 runs: from 6 s (10 atoms, 400 k-points, light settings) to 81 s (20 atoms, 256 k-points, spin-polarised, light settings) on 4 vCPUs, summing to 5.9 min.", "Our DFT code, r²SCAN single point, 7 runs (spin-polarised, light settings): from 9 s (20 atoms, 200 k-points) to 23 s (20 atoms, 256 k-points) on 16 vCPUs, summing to 91 s.", "Our DFT code, r²SCAN relaxation (10 atoms, 350 k-points, spin-polarised, 6 steps): 27 s on 16 vCPUs (AMD EPYC).", "Our DFT code, r²SCAN relaxation (20 atoms, 192 k-points, spin-polarised, 6 steps): 17 s on one H100 GPU.", "Our DFT code, r²SCAN single point with band energies (20 atoms, 400 k-points, bands at 123 k-points, spin-polarised): 9 s on one H100 GPU.", "Our DFT code, r²SCAN single point with density of states (20 atoms, 5×5×5 k-mesh, 10×10×10 k-mesh for the density of states, spin-polarised): 31 s on 4 vCPUs (AMD EPYC 9R45).", "Our DFT code, r²SCAN+SOC single point with density of states (20 atoms, 5×5×5 k-mesh, 10×10×10 k-mesh for the density of states): 16 s on one H100 GPU.", "Together these used 57 vCPU-minutes and 42 s of an H100."]}}